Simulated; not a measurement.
{"formula": "Zr6IrGa2", "space_group": "P-62m", "property": "optical response and colour of a metal", "method": {"name": "r²SCAN", "program": "dft", "known_error": "In our tests on 21 metals, its reflectance near 633 nm missed the measured one by 4 percentage points in the median, but by 19 to 28 in copper, TiN and AuAl₂, and in an earlier test by 38 in VN."}, "notes": ["The spectrum is that of independent particles, without local fields or spin–orbit coupling. The free electrons' damping isn't calculated, but taken as 0.1 eV. The transitions between bands are smeared by 0.1 eV, and their lifetimes, which would smooth peaks and dips, are left out.", "A reflectance is a flat surface's at normal incidence, and the colour is that of its mirror reflection in daylight. They and ε are means over polarisations. The film is free-standing and has that mean ε, and the sunlight is AM1.5G. The sphere is far smaller than the wavelength, and a value for a range is a mean over photon energy.", "The lowest plasmon is taken as the first energy at which ε₁ rises through zero with an ε₂ under 2, or under 5 if that zero is sharp. The strongest peak of energy loss can lie far higher. Over 8 eV ε₁ often grazes zero, so the plasmon can be many eV wide, and another zero could have counted. Its energy hasn't been tested against measurement."], "values": {"unscreened_plasma_energy_of_free_electrons_eV": 3.88, "least_unscreened_plasma_energy_over_polarisations_eV": 2.66, "polarisation_of_plasmon_and_onset": "along c", "lowest_plasmon_eV": 15.66, "interband_onset_eV": null, "reflectance_percent": {"450 nm": 53, "550 nm": 51, "633 nm": 53, "650 nm": 53}, "permittivity_at_633_nm": {"ε1": 2.0, "ε2": 20}, "interband_ε2": {"0.5 eV": 68, "0.75 eV": 38, "1 eV": 29, "1.25 eV": 22, "1.5 eV": 22, "2 eV": 20, "3 eV": 14, "5 eV": 10}, "colour_CIELAB": {"L*": 77, "a*": 1, "b*": -1, "C*": 1}, "sunlight_absorbed_by_an_opaque_piece_percent": 43, "daylight_through_a_10_nm_film_percent": 23, "width_of_hyperbolic_range_eV": 0.0, "absorption_of_a_small_sphere_in_water_um2_per_um3": {"400 to 700 nm": 14, "700 to 1350 nm": 5.5}, "mean_interband_ε2_from_800_to_2500_nm": 33}, "structure": {"cell": {"a": 7.893, "c": 3.42}, "sites": [["Zr", "3f", 0.4041, 0, 0], ["Zr", "3g", 0.74, 0, 0.5], ["Ir", "1a", 0, 0, 0], ["Ga", "2d", "1/3", "2/3", 0.5]], "relaxed_in": "r²SCAN", "starting_structure": "a guess, made by putting other elements into another crystal's structure, and relaxing or resizing it with learned potentials"}, "ground_state": {"method": "r²SCAN", "program": "dft", "energy_above_hull_meV_per_atom": 31, "magnetic_order": "none"}, "notes_on_the_results": {"notes": ["The free electrons' plasma energy is 3.88 eV (2.7 across c and 5.6 along c). The plasmon is given for light polarised along c, where the crystal conducts best. That polarisation's ε₁ first rises through zero at 3.39 eV, but with an ε₂ of 9.7 that is too damped to count as a plasmon. The lowest zero that is sharp, or has little loss, is the plasmon at 15.66 eV.", "For light polarised along c, the ε₂ of the transitions between bands is already over 1 at 0.3 eV, the lowest energy that is looked at, so no onset is given. A clear window, in which it stays under 1 just above the plasmon, is looked for only where the plasmon lies under 5 eV.", "At 633 nm, by axis, ε is 5.1 + 20i across c and −4.3 + 21i along c. Depending on the polarisation, it reflects 50% across c and 58% along c, a contrast of 8 points.", "The absorption of a small sphere of it in water has no strong, clear peak between 0.5 and 5 eV, but rises to 51 μm² per μm³ by 5 eV. The sphere's plasmon needs ε₁ near −3.5 and a small ε₂.", "From 1.21 eV to 2.77 eV, ε₁ is negative for one polarisation and positive for another, and that is the widest of several such stretches. But to count as hyperbolic it has to be larger in size than ε₂ in both, and no such range is 0.05 eV wide. Within that stretch it comes nearest at 1.43 eV, where ε is 6.7 + 22i across c and −6.3 + 21i along c."]}, "run_times": {"this_property": ["r²SCAN single point with independent-particle optics (9 atoms, 468 k-points, 150 bands, k·p interpolation between the k-points): 96 s on 4 vCPUs (AMD EPYC)."]}}